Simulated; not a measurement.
{"formula": "C16H12N8S2", "space_group": "P-1", "property": "orbital make-up of the electronic states", "method": {"name": "r²SCAN+rVV10, with Löwdin's projections of the states", "program": "our DFT code", "known_error": "In our tests on 61 crystals, our DFT code and VASP agreed within 0.05 eV on a centre and 1 point on a share nine times in ten, but another choice of orbitals often changes a share by 10 to 60% of itself, and typically moves a centre by 0.1 eV, or by 0.3 for an early metal's d and 0.7 for a metal's p."}, "notes": ["Our DFT code projects the states on free atoms' orbitals, made orthogonal by Löwdin's method, and our own script averages over energy, so counts and shares are approximate.", "A shell's centre is the mean energy of the middle 80% of its filled states, over all its element's atoms, and its marks are the means around their 10% and 90% points. Its count includes its share of the bonds, so a formally empty shell has one too.", "Energies are from the valence-band top, and states are counted down to −12 eV. A shell may have gaps between its marks, so its centre is a mean and needn't be a level. Weight in a distant band can pull a mark far out, and the centre too.", "The shares of the highest filled and the lowest empty state are means over any states that are degenerate with them. Those within 0.3 eV can differ, since a flatter band nearby can outweigh that state.", "The rest of the states lies in shells that aren't named, such as most elements' outer s, or in no orbital, as between the atoms.", "The remaining notes are on the crystal's structure and ground state.", "In a crystal of molecules, the gap in r²SCAN+rVV10 was typically 35 to 45% narrower than by G₀W₀ in our tests."], "caution": "Some of these results are doubtful; see the notes after them.", "values": {"filled_shells": {"C 2p": {"electrons_per_atom": 2.6, "centre_eV": -5.63, "lower_mark_eV": -10.1, "upper_mark_eV": -1.7}, "H 1s": {"electrons_per_atom": 0.7, "centre_eV": -6.89, "lower_mark_eV": -10.7, "upper_mark_eV": -3.9}, "N 2p": {"electrons_per_atom": 3.5, "centre_eV": -4.71, "lower_mark_eV": -10.3, "upper_mark_eV": -1.1}, "S 3p": {"electrons_per_atom": 3.8, "centre_eV": -4.05, "lower_mark_eV": -8.2, "upper_mark_eV": -1.8}}, "shares_within_0.3_eV_of_the_valence_band_top_percent": {"N 2p": 47, "C 2p": 46, "S 3p": 3, "the rest": 4}, "shares_within_0.3_eV_of_the_conduction_band_bottom_percent": {"C 2p": 72, "N 2p": 20, "S 3p": 2, "H 1s": 1, "the rest": 5}, "shares_of_the_highest_filled_state_percent": {"N 2p": 48, "C 2p": 45, "S 3p": 3, "the rest": 4}, "shares_of_the_lowest_empty_state_percent": {"C 2p": 75, "N 2p": 15, "S 3p": 2, "H 1s": 2, "the rest": 5}}, "structure": {"cell": {"a": 5.358, "b": 7.608, "c": 9.685, "alpha": 93.26, "beta": 93.48, "gamma": 103.29}, "sites": [["C", "2i", -0.0136, 0.0694, 0.2452], ["C", "2i", 0.1738, 0.8365, 0.5458], ["C", "2i", 0.2108, 0.9507, 0.666], ["C", "2i", 0.2074, 0.2048, 0.2771], ["C", "2i", 0.2262, 0.3174, 0.3988], ["C", "2i", 0.2802, 0.7262, 0.0414], ["C", "2i", 0.457, 0.4645, 0.4336], ["C", "2i", 0.4934, 0.4024, 0.7886], ["H", "2i", 0.0333, 1.0206, 0.8476], ["H", "2i", 0.1429, 0.7705, 0.9736], ["H", "2i", 0.209, 0.4136, 0.6441], ["H", "2i", 0.3199, 0.8493, 0.4716], ["H", "2i", 0.3882, 0.0529, 0.6893], ["H", "2i", 0.3606, 0.2242, 0.2075], ["N", "2i", 0.0374, 0.2941, 0.4865], ["N", "2i", 0.3452, 0.3244, 0.8821], ["N", "2i", 0.3971, 0.4747, 0.6771], ["N", "2i", 0.4777, 0.2506, 0.9785], ["S", "2i", 0.1872, 0.6088, 0.1842]], "relaxed_in": "r²SCAN+rVV10", "starting_structure": "a measured one from the Crystallography Open Database"}, "ground_state": {"method": "r²SCAN+rVV10", "program": "our DFT code", "energy_above_hull_meV_per_atom": 275, "magnetic_order": "none"}, "notes_on_the_results": {"notes": ["What a shell has below the lowest energy that is counted, as in the 2s bands of N, O and F, is left out, so its count can be short. That limit may run through a band here, so the marks and centres of C 2p, H 1s and N 2p may depend on it.", "The remaining notes are on the crystal's structure and ground state.", "Its volume ends 6% smaller than in the measured structure from which it began. The calculation leaves out thermal and zero-point expansion."]}, "run_times": {"this_property": ["Our DFT code, r²SCAN+rVV10 single point with density of states (38 atoms, 60 k-points, 528-point k-mesh for the density of states): 77 s on 16 vCPUs (AMD EPYC)."]}}